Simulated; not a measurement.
{"formula": "La8In2Sn", "space_group": "Immm", "property": "magnetic moments under pressure", "method": {"name": "r²SCAN, from cells of slightly less and more volume with the shape and atoms relaxed, at 0 K", "program": "dft", "known_error": "In our tests of r²SCAN on three strongly magnetic metals, the net moment's fall with pressure was within 12% of the measured one in two of them, but three times too small in YFe₂, and in 29 crystals whose d ln m/d ln V was 1 or more, another meta-GGA found no magnetic order in half, and typically differed by a factor of two in the rest."}, "notes": ["The values leave out spin–orbit coupling.", "The remaining notes are on the crystal's structure and ground state.", "r²SCAN can give a metal moments that are too large, or that the real one lacks, and can choose the wrong order."], "caution": "Some of these results are doubtful; see the notes after them.", "values": {"log_moment_slope_with_log_volume": null, "hydrostatic_bulk_modulus_GPa": null}, "structure": {"cell": {"a": 5.386, "b": 8.684, "c": 15.932}, "sites": [["La", "4g", 0, 0.3031, 0], ["La", "4i", 0, 0, 0.1343], ["La", "8l", 0, 0.2235, 0.3453], ["In", "4j", 0.5, 0, 0.3065], ["Sn", "2b", 0, 0.5, 0.5]], "relaxed_in": "r²SCAN", "starting_structure": "a calculated one from the Alexandria database"}, "ground_state": {"method": "r²SCAN", "program": "dft", "energy_above_hull_meV_per_atom": 79, "magnetic_order": "antiferromagnetic"}, "notes_on_the_results": {"notes": ["Under pressure the cell has a strain that costs next to nothing, so no slope is given.", "Its elastic constants didn't settle whether the structure is mechanically stable, and these results are for it with its symmetry kept."]}, "run_times": {"this_property": ["r²SCAN relaxation in a fixed cell, 5 runs (22 atoms, 135 k-points, spin-polarised): from 5.3 min (10 steps) to 19 min (11 steps) on 16 vCPUs, summing to 68 min."]}}